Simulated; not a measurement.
{"formula": "Sm2CuO4", "space_group": "I4/mmm", "property": "electronic permittivity and Born charges", "method": {"name": "HSE06 perturbation theory, with the ions held, on the structure from r²SCAN, in its magnetic order and averaged over that order's domains", "program": "our DFT code", "known_error": "In our tests of HSE06 on 15 magnetic insulators, beside four in which it gave no value or didn't finish, the electronic permittivity was typically 6% from the measured one, and no crystal's mean error was much over 10%, except in two compounds of Eu, whose values were 20 and 51% too high, but no tested crystal had 4f in the core."}, "notes": ["The indices and the reflectance, at normal incidence, hold well below the gap and above the vibrations, and the polarisability is by Clausius and Mossotti's relation. A single permittivity is a mean over directions, and the single index and the reflectance follow from the mean electronic permittivity. The principal indices are listed lowest first, and the birefringence is their spread.", "Tensors have x along a and y in the plane of a and b, and a Born tensor is that of the atom at its site's listed position, with a row for each direction of the field. An element's sites are numbered in the structure's order.", "The structure's stability wasn't tested in HSE06.", "The remaining notes are on the crystal's structure and ground state.", "Sm is calculated as trivalent, with its 4f electrons held in the core, so their moment and levels are left out. Its PAW file is pslibrary's, regenerated with an added f projector that was set by agreement with VASP.", "Sm's empty 4f level may really lie below the conduction band, and narrow the gap.", "r²SCAN can choose the wrong magnetic order, or give one to a crystal that really has none."], "caution": "Some of these results are doubtful; see the notes after them.", "values": {"electronic_permittivity": 4.66, "refractive_index": 2.16, "principal_refractive_indices": [1.975, 2.245, 2.245], "birefringence": 0.27, "reflectance_below_the_gap": 0.135, "electronic_polarisability_Å3_per_formula_unit": 12.0, "electronic_permittivity_tensor": [[5.04, 0, 0], [0, 5.04, 0], [0, 0, 3.9]], "born_charges_e": [{"site": "Sm", "mean": 3.91, "tensor": [[3.97, 0, 0], [0, 3.97, 0], [0, 0, 3.79]]}, {"site": "Cu", "mean": 1.99, "tensor": [[2.63, 0, 0], [0, 2.63, 0], [0, 0, 0.69]]}, {"site": "O1", "mean": -2.34, "tensor": [[-2.16, 0, 0], [0, -2.96, 0], [0, 0, -1.9]]}, {"site": "O2", "mean": -2.56, "tensor": [[-2.73, 0, 0], [0, -2.73, 0], [0, 0, -2.23]]}]}, "structure": {"cell": {"a": 3.906, "c": 12.004}, "sites": [["Sm", "4e", 0, 0, 0.3504], ["Cu", "2a", 0, 0, 0], ["O", "4c", 0, 0.5, 0], ["O", "4d", 0, 0.5, 0.25]], "relaxed_in": "r²SCAN", "starting_structure": "a calculated one from the Materials Project"}, "measured": ["The measured electronic permittivity is 6.5, in the basal plane, at 300 K, by infrared reflectance, on a single crystal (Herr et al., Physical Review B, 1991)."], "ground_state": {"method": "r²SCAN", "program": "our DFT code", "energy_above_hull_meV_per_atom": 0, "magnetic_order_without_4f_moments": "antiferromagnetic"}, "notes_on_the_results": {"notes": ["Where the gap without exact exchange is narrow or closed, as it is here, HSE06's electronic permittivity can be far off.", "The remaining notes are on the crystal's structure and ground state.", "Without a U, the gap in r²SCAN of a compound with moments on an open d shell can be several times too narrow."]}, "run_times": {"this_property": ["Our DFT code, HSE06 single point (14 atoms, 48 k-points, spin-polarised): 3.6 min on 16 vCPUs (AMD EPYC).", "Our DFT code, HSE06 DFPT permittivity and Born charges with their ground state (14 atoms, 48 k-points, spin-polarised): 13 min on 32 vCPUs (AMD EPYC).", "Together these used 7.8 vCPU-hours."]}}